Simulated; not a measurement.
{"formula": "Cu2Au2Ga", "space_group": "Cmc2_1", "property": "Mössbauer parameters", "of": {"nucleus": "197Au"}, "method": {"name": "r²SCAN", "program": "dft", "known_error": "Those of linear gold(I) were 11 to 38% too small, and those of square-planar gold(III) up to 1.9 mm/s off, most of all where the measured one is near zero."}, "notes": ["Spin–orbit coupling is left out, which can move the gradients at and beside Au. In our tests it moved some heavy elements' by next to nothing, and Bi's in Bi₂Se₃ by over half.", "Where the asymmetry is near 1, the signs and Vzz's axis say little."], "caution": "The crystal's structure or ground state is in some doubt; see the notes after the results.", "structure": {"cell": {"a": 3.881, "b": 14.207, "c": 5.396}, "sites": [["Cu", "4a", 0, 0.1101, 0], ["Cu", "4a", 0, 0.324, 0.2584], ["Au", "4a", 0, 0.2938, 0.7514], ["Au", "4a", 0, 0.493, 0.7579], ["Ga", "4a", 0, 0.109, 0.509]], "relaxed_in": "r²SCAN", "starting_structure": "a calculated one from the Alexandria database"}, "values": {"sites": {"Au1": {"isomer_shift_mm_per_s": null, "quadrupole_splitting_mm_per_s": -1.15, "Vzz_1e21_V_per_m2": -10.6, "asymmetry": 0.36, "Vzz_axis": "at 51° to its shortest bond (to Cu)"}, "Au2": {"isomer_shift_mm_per_s": null, "quadrupole_splitting_mm_per_s": -2.05, "Vzz_1e21_V_per_m2": -17.0, "asymmetry": 0.94, "Vzz_axis": "at 61° to its shortest bond (to Cu)"}}}, "ground_state": {"method": "r²SCAN", "program": "dft", "energy_above_hull_meV_per_atom": 65, "magnetic_order": "none"}, "notes_on_the_results": {"notes": ["The parameters are for atoms at rest. Velocities are for the γ ray of 77.3 keV. The splitting has the sign of eQVzz, for the ground level's tabulated quadrupole moment Q of +547 mb (Stone, IAEA, INDC(NDS)-0833, 2021). A site's number counts its element's sites in the structure's order.", "At Au1 the isomer shift comes out as +2.31 mm/s.", "At Au2 the isomer shift comes out as +1.47 mm/s.", "By Löwdin's projections in the DFT code, Au1's d orbitals hold 9.70 electrons, and dxy + dx²−y² − (dxz + dyz)/2 − dz² is 0.00, with z along the axis of Vzz; Au2's d orbitals hold 9.66 electrons, and dxy + dx²−y² − (dxz + dyz)/2 − dz² is −0.03, with z along the axis of Vzz. These counts move charge from anions to cations, so they compare only between sites with like neighbours, and to about 0.03 electron. A positive imbalance makes Vzz more positive, but uneven p orbitals, which aren't counted, often outweigh it.", "The isomer shift is against a source in Pt, from the density at the nucleus by a straight line that is fitted to the measured shifts of 12 sites. It misses those by nearly a fifth of their range, so the shift isn't given as a value.", "The remaining notes are on the crystal's structure and ground state.", "Another structure of this formula, one from Alexandria in space group C2/c, lies 43 meV per atom below the crystal."]}, "run_times": {"this_property": ["r²SCAN single point with electric field gradients (10 atoms, 2,646 k-points): 70 s on 16 vCPUs (Intel Xeon).", "r²SCAN single point with electric field gradients on a coarser k-mesh as a check (10 atoms, 1,296 k-points): 3.8 min on 4 vCPUs (Intel Xeon).", "r²SCAN single point (10 atoms, 640 k-points): 2.5 min on 4 vCPUs (Intel Xeon).", "Together these used 44 vCPU-minutes."]}}